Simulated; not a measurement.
{"formula": "NiSiO3", "space_group": "C2/c", "property": "magnetic ground state among collinear orders", "method": {"name": "r²SCAN+U (U = 2.4 eV on Ni)", "program": "dft", "known_error": "On oxides and halides with a U in our tests, it told rightly whether a magnet has a net moment or is an antiferromagnet in 158 of 184, missed measured ordered moments by 0.3 μB on average, and gave an order to 10 of 11 that really have none. Its competing phases and elements may have used one too. Put on one zero, their energies agreed within 0.13 meV per atom in nine of ten, but about one magnetic run in fifty ended in another state."}, "notes": ["The moments are spins alone, and a site's is that within a sphere whose radius is about 0.4 of its atom's shortest bond.", "A label such as Ni1 counts that element's sites, in the structure's order.", "In our tests on oxides of divalent Mn or Ni, the gap in r²SCAN with a U was mostly too narrow, by up to 1.8 eV."], "caution": "Some of these results are doubtful; see the notes after them.", "values": {"magnetic_order": "antiferromagnetic", "kind_of_order_is_decided_in_this_method": true, "net_moment_μB_per_formula_unit": 0.0, "site_moments_μB": {"Ni1": [1.73, -1.73], "Ni2": [1.69, -1.69], "O1": [0.1, -0.1], "O2": [0.06, -0.06]}, "list_of_orders": [{"order": "the ground state's order (spins opposed in none of the Ni1–Ni2 pairs at 3.00 Å, none at 3.07 Å and all of the Ni2–Ni2 pairs at 4.68 Å)", "energy_meV_per_magnetic_atom": -1.0}, {"order": "spins opposed in none of the Ni1–Ni2 pairs at 3.00 Å, none at 3.07 Å and half of the Ni2–Ni2 pairs at 4.68 Å", "energy_meV_per_magnetic_atom": -0.8}, {"order": "parallel spins", "energy_meV_per_magnetic_atom": 0}, {"order": "spins opposed in all of the Ni1–Ni2 pairs at 3.00 Å, none at 3.07 Å and all of the Ni2–Ni2 pairs at 4.68 Å", "energy_meV_per_magnetic_atom": 5.8}]}, "structure": {"cell": {"a": 10.001, "b": 8.779, "c": 5.296, "beta": 112.58}, "sites": [["Ni", "4e", 0, 0.0949, 0.25], ["Ni", "4e", 0, 0.7449, 0.25], ["Si", "8f", 0.2063, 0.4099, 0.2017], ["O", "8f", 0.1177, 0.0913, 0.6648], ["O", "8f", 0.123, 0.2506, 0.1537], ["O", "8f", 0.1512, 0.475, 0.8856]], "relaxed_in": "r²SCAN+U (U = 2.4 eV on Ni)", "starting_structure": "a calculated one from the Open Quantum Materials Database"}, "ground_state": {"method": "r²SCAN+U", "program": "dft", "energy_above_hull_meV_per_atom": 21}, "notes_on_the_results": {"notes": ["By their coarse meshes of k-points, the list's energies can be several meV off.", "Spins are parallel out to 3.13 Å, and opposed in all of the Ni2–Ni2 pairs at 4.68 Å and in none at 5.05 Å. The spins form alternating (100) layers, 4.6 Å apart.", "This is the lowest state found from 23 collinear starts. The list's distances and energies, per Ni, are from rougher runs with fewer k-points, on the structure relaxed from parallel spins. With the full k-points, and relaxed only where that promised a gain, this state lies 1.0 meV per Ni below parallel spins. Relaxing this order promised next to no gain, so its structure is the one to which the parallel start relaxed. The list leaves out further states, from +2.1 up."]}}